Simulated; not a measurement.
{"formula": "C40H16Br2N8O2", "space_group": "C2", "property": "spin–orbit splittings at the band edges", "method": {"name": "r²SCAN with spin–orbit coupling", "program": "dft", "known_error": "In our tests on 11 semiconductors with no atom heavier than tellurium, r²SCAN's split-off energies were typically 5% under the measured ones (in Carrier and Wei, arXiv:cond-mat/0403409), while its gaps are usually too narrow, and its spin splittings have had only one test against measurement (Sakano et al., arXiv:1205.3005)."}, "notes": ["The bands, and so the gap, were made self-consistent with spin–orbit coupling, with no atom moved."], "caution": "The crystal's structure or ground state is in some doubt; see the notes after the results.", "values": {"r²SCAN_gap_without_the_coupling_eV": 0.98, "r²SCAN_gap_with_the_coupling_eV": 0.98, "valence_top_at": "Γ", "conduction_bottom_at": "Γ", "valence_spin_splitting_meV": 0, "valence_spin_splitting_coefficient_α_eV_Å": "under 0.05", "conduction_spin_splitting_meV": 0, "conduction_spin_splitting_coefficient_α_eV_Å": "under 0.05"}, "structure": {"cell": {"a": 26.279, "b": 7.173, "c": 8.774, "beta": 100.85}, "sites": [["C", "4c", 0.0285, 0, 0.0074], ["C", "4c", 0.0417, 0.8378, 0.2622], ["C", "4c", 0.0509, 0.0845, 0.8934], ["C", "4c", 0.0615, 0.9215, 0.1389], ["C", "4c", 0.0739, 0.7793, 0.3949], ["C", "4c", 0.0873, 0.2886, 0.4325], ["C", "4c", 0.0904, 0.4132, 0.1767], ["C", "4c", 0.0929, 0.5453, 0.9235], ["C", "4c", 0.1051, 0.0782, 0.8996], ["C", "4c", 0.116, 0.3448, 0.3188], ["C", "4c", 0.1165, 0.9295, 0.1511], ["C", "4c", 0.1192, 0.4793, 0.0701], ["C", "4c", 0.1279, 0.7985, 0.4077], ["C", "4c", 0.1371, 0.0032, 0.026], ["C", "4c", 0.1494, 0.8674, 0.2885], ["C", "4c", 0.1707, 0.3381, 0.3549], ["C", "4c", 0.1739, 0.4772, 0.1076], ["C", "4c", 0.1959, 0.2659, 0.5007], ["C", "4c", 0.1993, 0.4046, 0.2487], ["C", "4c", 0.204, 0.5516, 0.0036], ["H", "4c", 0.0003, 0.821, 0.2522], ["H", "4c", 0.0373, 0.2093, 0.6948], ["H", "4c", 0.0485, 0.414, 0.1505], ["H", "4c", 0.0585, 0.7192, 0.4901], ["H", "4c", 0.121, 0.1382, 0.8051], ["H", "4c", 0.1787, 0.0041, 0.0329], ["H", "4c", 0.1911, 0.8761, 0.2978], ["H", "4c", 0.2411, 0.4035, 0.2761], ["O", "4c", 0.0193, 0.1765, 0.7794], ["N", "4c", 0.0655, 0.2484, 0.5299], ["N", "4c", 0.0709, 0.594, 0.8035], ["N", "4c", 0.2154, 0.2069, 0.6201], ["N", "4c", 0.2292, 0.6146, 0.9217], ["Br", "4c", 0.1704, 0.7211, 0.5961]], "relaxed_in": "r²SCAN+rVV10", "starting_structure": "a measured one from the Crystallography Open Database"}, "ground_state": {"method": "r²SCAN+rVV10", "program": "dft", "energy_above_hull_meV_per_atom": 369, "magnetic_order": "none"}, "notes_on_the_results": {"notes": ["Without the coupling, neither edge is a threefold level that lies clear of the other bands, so no split-off energy is given.", "Spins at the valence edge: the band's two branches lie within 1 meV of each other. Near Γ they have no splitting that is linear in k, or one with a coefficient under 0.05 eV Å. The fit gives about 0.009, which is too small to be resolved here.", "Spins at the conduction edge: the band's two branches lie within 1 meV of each other. Near Γ they have no splitting that is linear in k, or one with a coefficient under 0.05 eV Å.", "The remaining notes are on the crystal's structure and ground state.", "In our tests on crystals of molecules, so narrow a gap in r²SCAN+rVV10 was typically 25 to 40% narrower than HSE06's, which may itself be too narrow."]}, "run_times": {"this_property": ["r²SCAN single point, 2 runs (68 atoms): 11 s (15 k-points) and 57 s (64 k-points) on 16 vCPUs.", "r²SCAN single point with band energies, 2 runs (68 atoms, 36 k-points): 55 s (bands at 12 k-points) and 2.8 min (bands at 66 k-points) on 16 vCPUs (Intel Xeon).", "r²SCAN+SOC single point with band energies (68 atoms, 25 k-points, with a search for the band edges over many further k-points): 6.0 min on 16 vCPUs (Intel Xeon).", "Together these used 2.9 vCPU-hours."]}}